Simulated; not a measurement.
{"formula": "BiP5", "space_group": "P2_1/m", "property": "Seebeck coefficient against doping and temperature", "of": {"carriers": "holes"}, "method": {"name": "Boltzmann equation at a constant relaxation time, on HSE06's bands with spin–orbit coupling, as our own script fitted them to its levels and r²SCAN's", "program": "The DFT code and BoltzTraP2 26.3.1", "known_error": "In our tests on five undoped semimetals at 300 K, it had the wrong sign in two, and missed the measured coefficients by 8 to 79 μV/K, while it gave another, Fe₂VAl, a false gap of about 1 eV. In later tests with the DFT code on ScAs and WSi₂, whose bands overlap by over 1 eV, it had the right signs, and missed their small coefficients by up to 7 μV/K. Our only test on a doped crystal whose bands overlap by over 0.1 eV in r²SCAN was Cu₃SbSe₄, which is really a semiconductor, and there it missed measured coefficients by up to 370 μV/K. Our checks add no k-points between the lines that a note describes, so a value can occasionally be off by several times what they show, above all where many bands cross near an edge, as in a supercell."}, "notes": ["Each mass is that of one parabolic band with as many holes and the same conductivity or Seebeck coefficient. Those are of the holes alone, and count the undoped crystal's own among them.", "The values without an axis are for grains of all orientations side by side. In so low a symmetry the axes are the conductivity's principal ones, which are found anew at each doping and temperature.", "While one sign of carrier conducts, the coefficient depends on how the relaxation time changes with energy, and not on its length. The second set of values has scattering in proportion to the density of states, which in doped crystals missed measurements by more, nearly always falling short, and sometimes had the wrong sign. Among undoped semimetals it had the measured sign in CoSi, NbP, NbAs, TaAs and ScAs, but on r²SCAN's bands not in Fe₂VAl.", "Doping only moves the Fermi level in the static crystal's bands, which is crude at 10²¹ per cm³. Phonon drag and polarons are left out, and whether the crystal can be so doped or so heated isn't calculated."], "caution": "Some of these results are doubtful; see the notes after them.", "structure": {"cell": {"a": 5.068, "b": 9.592, "c": 5.591, "beta": 101.73}, "sites": [["Bi", "2e", 0.0215, 0.25, 0.4153], ["P", "2e", 0.3221, 0.25, 0.8982], ["P", "4f", 0.2961, 0.5193, 0.4002], ["P", "4f", 0.37, 0.585, 0.0455]], "relaxed_in": "r²SCAN", "starting_structure": "a calculated one from the Open Quantum Materials Database"}, "values": {"net_doping_per_cm3": [1e+18, 1e+19, 1e+20, 1e+21], "seebeck_coefficient_microvolt_per_K": {"300 K": [-20, -12, 52, 16], "600 K": [-15, -9, 45, 33], "900 K": [-7, -4, 34, 50]}, "seebeck_coefficient_with_scattering_by_density_of_states_microvolt_per_K": {"300 K": [16, 21, 42, 7], "600 K": [34, 36, 55, 14], "900 K": [48, 49, 61, 21]}, "seebeck_coefficient_by_axis_microvolt_per_K": {"best conducting": {"300 K": [-59, -49, 53, 17], "600 K": [-52, -46, 25, 35], "900 K": [-41, -37, 8, 52]}, "second": {"300 K": [25, 29, 53, 15], "600 K": [48, 51, 72, 32], "900 K": [62, 64, 80, 48]}, "third": {"300 K": [null, null, null, 13], "600 K": [null, null, null, 28], "900 K": [null, null, null, 43]}}, "conductivity_over_relaxation_time_1e18_per_ohm_m_s": {"300 K": [7.4, 7.3, 9.2, 57], "600 K": [11, 11, 12, 56], "900 K": [16, 16, 17, 55]}, "conductivity_over_relaxation_time_by_axis_1e18_per_ohm_m_s": {"best conducting": {"300 K": [11, 11, 13, 90], "600 K": [19, 19, 19, 90], "900 K": [28, 28, 27, 88]}, "second": {"300 K": [9.1, 9.3, 12, 72], "600 K": [12, 13, 16, 71], "900 K": [17, 17, 19, 69]}, "third": {"300 K": [null, null, null, 9.1], "600 K": [null, null, null, 9.0], "900 K": [null, null, null, 8.9]}}, "undoped_seebeck_coefficient_microvolt_per_K": {"300 K": -21, "600 K": -15, "900 K": -8}, "undoped_seebeck_coefficient_with_scattering_by_density_of_states_microvolt_per_K": {"300 K": 16, "600 K": 33, "900 K": 48}, "undoped_seebeck_coefficient_by_axis_microvolt_per_K": {"best conducting": {"300 K": -60, "600 K": -53, "900 K": -42}, "second": {"300 K": 25, "600 K": 47, "900 K": 62}, "third": {"300 K": null, "600 K": null, "900 K": null}}, "undoped_conductivity_over_relaxation_time_1e18_per_ohm_m_s": {"300 K": 7.4, "600 K": 11, "900 K": 16}, "undoped_conductivity_over_relaxation_time_by_axis_1e18_per_ohm_m_s": {"best conducting": {"300 K": 11, "600 K": 19, "900 K": 28}, "second": {"300 K": 9.1, "600 K": 12, "900 K": 17}, "third": {"300 K": null, "600 K": null, "900 K": null}}, "undoped_carriers_of_each_sign_per_cm3": {"300 K": 4.1e+19, "600 K": 7.6e+19, "900 K": 1.2e+20}, "fermi_level_below_the_valence_band_top_eV": {"300 K": [0.1, 0.11, 0.16, 0.55], "600 K": [0.11, 0.12, 0.16, 0.55], "900 K": [0.13, 0.13, 0.17, 0.54]}, "conductivity_mass_in_electron_masses": {"300 K": [0.28, 0.29, 0.35, 0.49], "600 K": [0.35, 0.35, 0.38, 0.5], "900 K": [0.39, 0.39, 0.41, 0.51]}, "seebeck_mass_in_electron_masses": {"300 K": [0.47, 0.48, 0.58, 0.53], "600 K": [0.56, 0.57, 0.6, 0.55], "900 K": [0.6, 0.6, 0.61, 0.57]}, "highest_power_factor_over_relaxation_time_1e10_W_per_m_K2_s": {"300 K": 3.9, "600 K": 11, "900 K": 18}, "doping_at_that_power_factor_per_cm3": {"300 K": 2e+20, "600 K": 4e+20, "900 K": 5e+20}, "seebeck_coefficient_at_that_power_factor_microvolt_per_K": {"300 K": 51, "600 K": 67, "900 K": 72}, "overlap_of_these_bands_eV": 0.14}, "ground_state": {"method": "r²SCAN", "program": "dft", "energy_above_hull_meV_per_atom": null, "magnetic_order": "none"}, "notes_on_the_results": {"notes": ["The bands are r²SCAN's, corrected by a fit to HSE06's own levels at 72 k-points. Near the edges the fit misses a point that is left out of it by about 7 meV, on average.", "The bands have an overlap of 0.14 eV, against an overlap of 0.27 eV in r²SCAN with spin–orbit coupling. A narrow gap or an overlap can change much with the method, and these results with it. HSE06 was made self-consistent on a thin k-mesh, which can widen a narrow gap by about 0.05 eV.", "Within 0.3 eV of their top, the valence bands have maxima at a point near k = (0.49, 0, −0.21) (2 valleys). Here k is in the reciprocal axes of the conventional cell. Valleys with a barrier of under 15 meV between them count as one. Where two bands cross, the interpolation can make the crossing look like a valley.", "The sums count the calculated bands' states within 1.2 eV of the band edges, with BoltzTraP2's limit on the Fermi function's argument (fd._FD_XMAX) set to 60. For the second set, our script finds the mean squared velocity at each energy in bins of 0.005 meV, on up to eight randomly shifted k-meshes.", "BoltzTraP2 interpolated the bands from 4,052 k-points that symmetry leaves distinct, and misses further points near the edges by about 1 meV. The crystal's lattice planes lie up to 9.6 Å apart, so each k-point near a band edge was put on a line of 16 across the zone, at right angles to those planes. As a check, the sums were repeated with lines of half as many, and with a Fourier series that is smoother from one line to the next, and on a coarser mesh of the interpolated bands, each time with other random shifts. That changes the given tables of Seebeck coefficients and conductivities by 5% or less, with a coefficient's size taken as at least 86 μV/K and at most 500. Any that it changes by over 5%, or doesn't give, is null, as is an axis's coefficient wherever its conductivity is. So is any mass or power factor that rests on one, or itself changes by over 10%, or whose best doping isn't settled.", "If the real crystal has a gap, even HSE06 may leave it too narrow or closed, since the structure was relaxed without one, which can move the bonds that set it.", "The undoped crystal's own electrons and holes change the coefficient by 10 μV/K or more up to 10²⁰ per cm³ at 300 K, up to 10²⁰ at 600 K and up to 10²⁰ at 900 K, and the second set's often at heavier doping and lower temperature too. Those values, of which some even have their sign reversed, hang on the overlap, and on giving electrons and holes the same relaxation time.", "The undoped values hang on the overlap, and the coefficient above all on the assumption that electrons and holes have the same relaxation time. At 300, 600 and 900 K the two sets disagree even in its sign, so the bands alone don't settle it.", "The highest power factor is sought among the dopings of 10¹⁷ to 10²¹ per cm³ that give the coefficient the carriers' own sign, and leave the Fermi level within 0.5 eV of the overlap. At 300, 600 and 900 K its coefficient is under 100 μV/K in size, so the carriers' own conduction of heat would leave a poor thermoelectric.", "The remaining notes are on the crystal's structure and ground state.", "The ground state's bands, in r²SCAN, touch or overlap only slightly, and that functional can close a real gap.", "Spin–orbit coupling takes the ground state's density of states at the Fermi level from 0.03 to 0.08 per eV per atom."]}, "run_times": {"this_property": ["r²SCAN+SOC single point with band energies, 10 runs (12 atoms, 180 k-points): from 18 s (bands at 10 k-points) to 67 s (bands at 132 k-points) on 16 vCPUs (Intel Xeon), summing to 6.9 min.", "Gaussian-process model of a hybrid's correction to the bands, 4 runs: 2 to 3 s each on 4 vCPUs (Intel Xeon), summing to 9 s.", "HSE06+SOC single point with band energies, 3 runs (12 atoms, 18 k-points, light settings): from 1.9 min (bands at 19 k-points) to 2.6 min (bands at 24 k-points) on 16 vCPUs (Intel Xeon), summing to 6.5 min.", "r²SCAN+SOC single point with band energies, 20 runs (12 atoms, 180 k-points): from 44 s (bands at 165 k-points) to 2.3 min (bands at 166 k-points) on 16 vCPUs (Intel Xeon), summing to 23 min.", "BoltzTraP2, band interpolation and Boltzmann transport, 3 runs (12 atoms, 6 bands): from 2.6 min (2,746 irreducible k-points) to 4.5 min (4,052 irreducible k-points) on 16 vCPUs, summing to 11 min.", "BoltzTraP2, band interpolation and Boltzmann transport (12 atoms, 6 bands, 4,052 irreducible k-points): 2.2 min on 4 vCPUs (AMD EPYC).", "BoltzTraP2, band interpolation and search for valleys (12 atoms, 6 bands, 752 irreducible k-points): 23 s on 4 vCPUs (AMD EPYC).", "Together these used 13 vCPU-hours."]}}